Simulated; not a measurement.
{"formula": "Ti(SO4)2", "space_group": "R3", "property": "phonon spectrum", "method": {"name": "harmonic phonons by finite displacements in r²SCAN", "program": "The DFT code for the forces and phonopy 4.13 for the interpolation, with our own scripts for the force constants and sums", "known_error": "In our tests of r²SCAN on insulators without moments, the highest optical frequency at Γ, without any longitudinal shift, was typically 1.3% from the measured one (91 crystals) and the entropy at 298 K 1.2% (62), with nine in ten within about 6 and 4%, but one soft polar mode was 30% too low."}, "notes": ["The force constants are from frozen waves at 4 distinct wavevectors, on a superlattice that is at least 16 Å across.", "The LO–TO splitting is from Born charges and ε∞ found by perturbation theory with r²SCAN.", "The optical frequencies at Γ are without the shift of the longitudinal modes.", "The sums over the modes are given whether or not the crystal survives to each temperature, and leave out anharmonicity and thermal expansion.", "An instability between the calculated wavevectors could be missed, as could a weak one to a uniform strain.", "The Debye temperature is that of a Debye spectrum with the same mean frequency, and can lie far from the usual one, which rests on the sound waves.", "A negative frequency is an imaginary one.", "Wavevectors q are in the reciprocal axes of the conventional cell.", "The remaining notes are on the crystal's structure and ground state.", "The gap in r²SCAN is typically 20 to 30% too narrow, by our tests."], "caution": "Some of these results are doubtful; see the notes after them.", "values": {"has_imaginary_modes": false, "highest_frequency_cm-1": 1407, "optical_frequencies_at_gamma_cm-1": [59, 59, 87, 101, 102, 102, 109, 109, 125, 126, 126, 134, 143, 143, 160, 162, 162, 172, 183, 183, 187, 187, 197, 209, 212, 212, 228, 228, 237, 257, 259, 265, 265, 274, 282, 282, 298, 298, 322, 345, 345, 354, 398, 398, 426, 426, 432, 441, 446, 446, 460, 461, 461, 483, 549, 549, 576, 576, 580, 590, 590, 591, 604, 613, 613, 615, 645, 653, 653, 663, 663, 664, 886, 886, 911, 911, 912, 930, 930, 933, 950, 950, 1019, 1019, 1024, 1034, 1034, 1063, 1158, 1185, 1360, 1360, 1378, 1383, 1383, 1406], "highest_longitudinal_frequency_at_gamma_cm-1": 1407, "frequencies_at_zone_boundary_cm-1": {"q = (1/2, 0, 1/2)": [28, 51, 57, 63, 70, 73, 91, 97, 105, 108, 114, 116, 128, 134, 137, 142, 143, 150, 154, 164, 171, 178, 186, 195, 198, 207, 211, 220, 226, 230, 232, 240, 249, 256, 261, 269, 272, 286, 288, 296, 305, 331, 345, 369, 397, 402, 408, 423, 424, 428, 436, 448, 451, 454, 464, 466, 480, 551, 555, 577, 579, 582, 587, 599, 601, 604, 612, 613, 617, 649, 653, 656, 660, 663, 667, 885, 895, 900, 916, 919, 932, 933, 945, 947, 1005, 1020, 1026, 1033, 1035, 1054, 1138, 1141, 1180, 1362, 1366, 1377, 1381, 1395, 1406], "q = (0, 1/2, 1)": [35, 52, 63, 74, 78, 80, 89, 93, 100, 103, 113, 119, 122, 125, 130, 132, 144, 146, 155, 160, 164, 175, 179, 194, 197, 203, 208, 216, 223, 229, 234, 242, 248, 253, 265, 273, 277, 277, 286, 294, 321, 341, 348, 369, 372, 403, 405, 417, 421, 424, 436, 448, 450, 455, 469, 473, 477, 552, 556, 575, 576, 586, 592, 594, 598, 603, 613, 614, 614, 643, 651, 657, 660, 668, 670, 886, 896, 903, 912, 922, 932, 937, 941, 948, 1006, 1020, 1026, 1034, 1038, 1053, 1124, 1154, 1175, 1365, 1365, 1377, 1381, 1391, 1407], "q = (0, 0, 3/2)": [36, 56, 56, 68, 68, 71, 99, 99, 108, 108, 116, 122, 122, 126, 138, 138, 146, 157, 157, 161, 181, 181, 187, 201, 201, 209, 215, 215, 216, 228, 236, 236, 246, 246, 248, 262, 277, 277, 291, 308, 308, 336, 336, 386, 395, 404, 404, 418, 418, 441, 445, 445, 452, 461, 461, 467, 500, 551, 551, 576, 576, 582, 592, 599, 599, 606, 610, 610, 616, 652, 652, 655, 659, 666, 666, 884, 884, 909, 909, 915, 937, 937, 945, 945, 1019, 1019, 1021, 1034, 1034, 1060, 1116, 1163, 1181, 1361, 1361, 1382, 1382, 1389, 1407]}, "dispersion_cm-1": {"(ζ, 0, 0)": {"ζ = 0": [0, 0, 0, 59, 59, 87, 101, 102, 102, 109, 109, 125, 126, 126, 134, 143, 143, "…", 1363, 1378, 1383, 1395, 1406], "ζ = 3/4*": [38, 49, 58, 61, 73, 77, 86, 99, 103, 108, 114, 120, 125, 130, 135, "…", 1364, 1380, 1381, 1391, 1407], "ζ = 3/2": [35, 52, 63, 74, 78, 80, 89, 93, 100, 103, 113, 119, 122, 125, 130, "…", 1365, 1377, 1381, 1391, 1407]}, "(ζ, ζ, 0)": {"ζ = 0": [0, 0, 0, 59, 59, 87, 101, 102, 102, 109, 109, 125, 126, 126, 134, 143, 143, "…", 1363, 1378, 1383, 1395, 1406], "ζ = 1/3*": [25, 43, 59, 66, 71, 78, 85, 95, 103, 110, 114, 120, 125, 131, 134, "…", 1367, 1377, 1380, 1394, 1406], "ζ = 1/2": [35, 53, 63, 74, 78, 80, 89, 93, 100, 103, 113, 119, 122, 125, 130, "…", 1365, 1377, 1381, 1391, 1407]}, "(0, 0, ζ)": {"ζ = 0": [0, 0, 0, 59, 59, 87, 101, 102, 102, 109, 109, 125, 126, 126, 135, 143, 143, 160, 162, 162, 179, 183, 183, 187, 187, "…", 1187, 1360, 1360, 1383, 1383, 1388, 1407], "ζ = 3/4*": [-20, 32, 35, 64, 69, 85, 91, 104, 106, 112, 114, 119, 123, 125, 136, "…", 1361, 1382, 1383, 1389, 1407], "ζ = 3/2": [36, 56, 56, 68, 68, 71, 99, 99, 108, 108, 116, 122, 122, 126, 138, 138, 146, 157, 157, 161, 181, 181, 187, "…", 1181, 1361, 1361, 1382, 1382, 1389, 1408]}}, "density_of_states": {"bin_width_cm-1": 100, "percent_of_modes": [8, 17, 15, 6, 12, 8, 10, 0, 2, 7, 6, 3, 0, 5, 1]}, "mean_frequency_cm-1": 515, "mean_frequency_by_element_cm-1": {"Ti": 313, "S": 669, "O": 502}, "debye_temperature_of_the_mean_frequency_K": 989, "widest_gap_cm-1": 211, "branch_groups": [{"branches": 57, "range_cm-1": [0, 501], "kinetic_energy_percent": {"O": 76, "Ti": 14}}, {"branches": 2, "range_cm-1": [549, 556], "kinetic_energy_percent": {"O": 70, "S": 29}}, {"branches": 10, "range_cm-1": [574, 619], "kinetic_energy_percent": {"O": 65, "S": 30}}, {"branches": 6, "range_cm-1": [643, 671], "kinetic_energy_percent": {"O": 65, "S": 29}}, {"branches": 5, "range_cm-1": [882, 924], "kinetic_energy_percent": {"O": 61, "S": 38}}, {"branches": 4, "range_cm-1": [930, 951], "kinetic_energy_percent": {"O": 61, "S": 37}}, {"branches": 5, "range_cm-1": [1004, 1038], "kinetic_energy_percent": {"O": 93}}, {"branches": 1, "range_cm-1": [1053, 1063], "kinetic_energy_percent": {"O": 95}}, {"branches": 2, "range_cm-1": [1106, 1164], "kinetic_energy_percent": {"O": 68, "S": 32}}, {"branches": 1, "range_cm-1": [1175, 1187], "kinetic_energy_percent": {"O": 68, "S": 32}}, {"branches": 2, "range_cm-1": [1360, 1367], "kinetic_energy_percent": {"O": 60, "S": 39}}, {"branches": 3, "range_cm-1": [1376, 1395], "kinetic_energy_percent": {"O": 60, "S": 40}}, {"branches": 1, "range_cm-1": [1406, 1407], "kinetic_energy_percent": {"O": 59, "S": 41}}], "zero_point_energy_meV_per_atom": 95.9, "vibrational_free_energy_meV_per_atom": {"50 K": 96, "100 K": 94, "200 K": 86, "298 K": 71, "600 K": -4, "1000 K": -153}, "vibrational_entropy_J_per_K_mol_atoms": {"50 K": 1.5, "100 K": 4.8, "200 K": 11.3, "298 K": 16.9, "600 K": 30.0, "1000 K": 41.4}, "isochoric_heat_capacity_J_per_K_mol_atoms": {"50 K": 2.9, "100 K": 6.8, "200 K": 12.2, "298 K": 15.8, "600 K": 21.2, "1000 K": 23.4}, "isochoric_specific_heat_at_298_K_J_per_g_K": 0.726, "mean_on_site_force_constant_N_per_m": {"Ti": 368, "S": 1179, "O": 368}, "rms_displacement_along_one_axis_at_298_K_Å": null, "rms_displacement_along_one_axis_at_0_K_Å": null, "rms_displacement_by_axis_at_298_K_Å": null}, "structure": {"cell": {"a": 8.244, "c": 22.873}, "sites": [["Ti", "3a", 0, 0, 0], ["Ti", "3a", 0, 0, 0.1995], ["Ti", "3a", 0, 0, 0.5015], ["S", "9b", 0.0056, 0.2969, 0.1027], ["S", "9b", 0.0532, 0.6666, 0.2694], ["O", "9b", 0.0341, 0.2103, 0.0486], ["O", "9b", 0.0421, 0.8291, 0.2441], ["O", "9b", 0.0787, 0.8602, 0.5539], ["O", "9b", 0.1491, 0.6715, 0.6147], ["O", "9b", 0.1522, 0.4447, 0.4281], ["O", "9b", 0.1689, 0.7233, 0.3194], ["O", "9b", 0.1857, 0.4518, 0.8153], ["O", "9b", 0.2016, 0.4422, 0.1217]], "relaxed_in": "r²SCAN", "starting_structure": "a calculated one from the Materials Project"}, "ground_state": {"method": "r²SCAN", "program": "dft", "energy_above_hull_meV_per_atom": 22, "magnetic_order": "none"}, "notes_on_the_results": {"notes": ["No mode is imaginary at the wavevectors that were calculated. Between them the interpolation dips to 23i cm⁻¹ in a few modes, which is probably its own error. Calculated directly at q = (0, 0, 3/5), where it gave 23i, the lowest mode is 19 cm⁻¹.", "The zone's boundary is listed only where a wave doubles the cell. The softest mode there has 75% of its kinetic energy on O and 17% on S. O moves furthest.", "The displacements are unsettled and may be far off, and the sums at 50 to 200 K are less sure than the rest, since they rest on the longest waves, which the interpolation makes too soft.", "The dispersion's lines are in the reciprocal axes of the conventional cell, and run from Γ up to the wave that doubles the primitive cell. A point with * is interpolated, which is least sure for the lowest branches, and can make a real mode imaginary. At ζ = 0 the longitudinal modes have their shift for that direction. Here the interpolation may well make the lowest modes too soft. Only the lowest and the highest modes are listed, and … stands for the rest.", "The remaining notes are on the crystal's structure and ground state.", "The crystal lies 22 meV per atom above another structure of this formula, one from our own calculations in space group P-3."]}, "run_times": {"this_property": ["r²SCAN single point, 332 runs: from 10 s (33 atoms, 4×4×4 k-mesh) to 4.8 min (165 atoms, 16 k-points) on 16 vCPUs, summing to 5.6 h.", "r²SCAN DFPT permittivity and Born charges with their ground state (33 atoms, 50 k-points, further k-points of its own for the field's response): 43 s on 16 vCPUs (Intel Xeon).", "phonopy, phonon spectrum and thermal properties from given force constants (33 atoms): 16 s on 4 vCPUs (AMD EPYC).", "phonopy, phonon density of states from given force constants (33 atoms): 6 s on 4 vCPUs (AMD EPYC).", "phonopy, phonon dispersion from given force constants (33 atoms): 2 s on 4 vCPUs (AMD EPYC).", "Together these used 91 vCPU-hours."]}}